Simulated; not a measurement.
{"formula": "Mn2NiN", "space_group": "P6_3/mmc", "property": "magnetic moments under pressure", "method": {"name": "r²SCAN, from cells of slightly less and more volume with the shape and atoms relaxed, at 0 K", "program": "dft", "known_error": "In our tests of r²SCAN on three strongly magnetic metals, the net moment's fall with pressure was within 12% of the measured one in two of them, but three times too small in YFe₂, and in 29 crystals whose d ln m/d ln V was 1 or more, another meta-GGA found no magnetic order in half, and typically differed by a factor of two in the rest."}, "notes": ["r²SCAN can give V, Cr or Mn moments that are too large, or that the real metal lacks, and may then make it far too soft. In one test, on ten metals in which a third or more of the atoms were of those elements and had at least 1 μB, three bulk moduli were 24 to 43% below the measured ones, and the rest within 18%.", "The remaining notes are on the crystal's structure and ground state.", "r²SCAN can give a metal moments that are too large, or that the real one lacks, and can choose the wrong order.", "r²SCAN's large moments on Mn made several metals' volumes over 5% too large in our tests."], "caution": "The crystal's structure or ground state is in some doubt; see the notes after the results.", "values": {"log_moment_slope_with_log_volume": 0.69, "hydrostatic_bulk_modulus_GPa": 150}, "structure": {"cell": {"a": 2.82, "c": 12.559}, "sites": [["Mn", "4f", "1/3", "2/3", 0.5957], ["Ni", "2c", "1/3", "2/3", 0.25], ["N", "2a", 0, 0, 0]], "relaxed_in": "r²SCAN", "starting_structure": "a calculated one from the Open Quantum Materials Database"}, "ground_state": {"method": "r²SCAN", "program": "dft", "energy_above_hull_meV_per_atom": 127, "magnetic_order": "antiferromagnetic"}, "notes_on_the_results": {"notes": ["With 2% less and more volume (steps of 0.02 in ln V), and the shape and atoms relaxed, in the same magnetic order, the pressure changes by +3.15 and −2.87 GPa, which is a bulk modulus of 150 GPa. Each 1% of volume changes a by 0.38% and c by 0.24%.", "The integral of the spin density's size, which is 1.97 μB per atom, changes by −1.41% when squeezed and by +1.37% when stretched, so d ln m/d ln V is 0.69.", "The remaining notes are on the crystal's structure and ground state.", "In its magnetic order, a distortion strains the crystal by up to 0.5% and shifts atoms by up to 0.06 Å, which is averaged out in the structure that is given."]}, "run_times": {"this_property": ["r²SCAN relaxation in a fixed cell, 8 runs (16 atoms, 504 k-points, spin-polarised): from 14 s (1 step) to 99 s (4 steps) on 16 vCPUs, summing to 6.1 min."]}}